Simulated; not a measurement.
{"formula": "ZrSiAs", "space_group": "Pnma", "property": "orbital make-up of the electronic states", "method": {"name": "r²SCAN, with Löwdin's projections of the states", "program": "our DFT code", "known_error": "In our tests on 61 crystals, our DFT code and VASP agreed within 0.05 eV on a centre and 1 point on a share nine times in ten, but another choice of orbitals often changes a share by 10 to 60% of itself, and typically moves a centre by 0.1 eV, or by 0.3 for an early metal's d and 0.7 for a metal's p."}, "notes": ["Our DFT code projects the states on free atoms' orbitals, made orthogonal by Löwdin's method, and our own script averages over energy, so counts and shares are approximate.", "A shell's centre is the mean energy of the middle 80% of its filled states, over all its element's atoms, and its marks are the means around their 10% and 90% points. Its count includes its share of the bonds, so a formally empty shell has one too.", "Energies are from the Fermi level, and states are counted down to −17 eV. A shell may have gaps between its marks, so its centre is a mean and needn't be a level. Weight in a distant band can pull a mark far out, and the centre too.", "Densities of states are of both spins, and are converged to about 5%, except beside narrow peaks and in dips. Those at the Fermi level are averaged over about 0.1 eV, so beside a steep edge they take in its tail.", "The rest of the states lies in shells that aren't named, such as most elements' outer s, or in no orbital, as between the atoms. Most metals' empty p shells aren't projected on, so their neighbours' counts and shares take in part of that weight."], "caution": "The crystal's structure or ground state is in some doubt; see the notes after the results.", "structure": {"cell": {"a": 6.49, "b": 3.588, "c": 9.357}, "sites": [["Zr", "4c", 0.2211, 0.25, 0.159], ["Si", "4c", 0.1152, 0.25, 0.4586], ["As", "4c", 0.1222, 0.25, 0.8561]], "relaxed_in": "r²SCAN", "starting_structure": "a calculated one from the Alexandria database"}, "values": {"filled_shells": {"Zr 4d": {"electrons_per_atom": 3.1, "centre_eV": -2.49, "lower_mark_eV": -7.7, "upper_mark_eV": -0.4}, "Si 3p": {"electrons_per_atom": 2.8, "centre_eV": null, "lower_mark_eV": null, "upper_mark_eV": -0.9}, "As 4s": {"electrons_per_atom": 1.6, "centre_eV": -11.15, "lower_mark_eV": -12.4, "upper_mark_eV": -6.9}, "As 4p": {"electrons_per_atom": 3.6, "centre_eV": -3.2, "lower_mark_eV": -6.2, "upper_mark_eV": -1.2}}, "states_at_the_fermi_level_per_eV_per_atom": 0.45, "mean_states_per_eV_per_atom_in_ranges_from_the_fermi_level": {"−1.5 to 0 eV": 0.47, "−0.3 to 0 eV": 0.6, "0 to 0.3 eV": 0.36, "0 to 1.5 eV": 0.24}, "shares_at_the_fermi_level_percent": {"Zr 4d": 48, "Si 3p": 21, "As 4p": 21, "As 4s": 2, "the rest": 8}, "states_at_the_fermi_level_per_eV_per_atom_of_its_element": {"Zr 4d": 0.66, "Si 3p": 0.29, "As 4s": 0.023, "As 4p": 0.28}}, "ground_state": {"method": "r²SCAN", "program": "our DFT code", "energy_above_hull_meV_per_atom": 91, "magnetic_order": "none"}, "notes_on_the_results": {"notes": ["Part of Si 3p lies far down, among the s bands, which pull its lower mark down to −9.2 eV, and can pull its centre too, which comes out at −3.54 eV, so neither is given as a value.", "Within 1.5 eV of the Fermi level the density of states, per eV and atom and averaged over about 0.1 eV, is highest (0.87) at the lower end of that range. Within 1.5 eV of the Fermi level it is lowest (0.18) at +0.75 eV.", "The remaining notes are on the crystal's structure and ground state.", "Another structure of this formula, one from Alexandria in space group P4/nmm, lies 26 meV per atom below the crystal."]}, "run_times": {"this_property": ["Our DFT code, r²SCAN single point with density of states (12 atoms, 240 k-points, 1,260-point k-mesh for the density of states): 31 s on 16 vCPUs (AMD EPYC)."]}}